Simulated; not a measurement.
{"formula": "MgMnRu2", "space_group": "P4/mmm", "property": "Mössbauer parameters", "of": {"nucleus": "99Ru"}, "method": {"name": "r²SCAN", "program": "dft", "known_error": "In our tests its isomer shifts missed 11 measured ones by 0.06 mm/s on average, of a range of 1.9."}, "notes": ["The parameters are for atoms at rest. Velocities are for the γ ray of 89.4 keV. The coupling is eQVzz, for the excited level's tabulated quadrupole moment Q of +231 mb (Stone, IAEA, INDC(NDS)-0833, 2021).", "The hyperfine field rests on the calculated magnetic order, leaves out its orbital and dipolar parts, which can be as large, and isn't given as a value. In our tests on two oxides, with parallel spins, it was 0.9 and 2.9 times the measured one.", "The isomer shift is against Ru metal, from the density at the nucleus by a straight line that is fitted to the measured shifts of 11 sites. Four of those are complex ions, which we calculated in salts of our own choice. We haven't compared this nucleus's calculated couplings with measured ones.", "The gradients are those of the magnetic state, whose order, uneven filling of the orbitals or slight distortion can give a site a gradient or an asymmetry that the structure's symmetry forbids.", "The remaining notes are on the crystal's structure and ground state.", "r²SCAN can give a metal moments that are too large, or that the real one lacks, and can choose the wrong order."], "caution": "Some of these results are doubtful; see the notes after them.", "values": {"sites": {"Ru": {"isomer_shift_mm_per_s": -0.18, "quadrupole_coupling_mm_per_s": 0.02, "contact_hyperfine_field_T": null}}}, "structure": {"cell": {"a": 2.988, "c": 6.323}, "sites": [["Mg", "1a", 0, 0, 0], ["Mn", "1b", 0, 0, 0.5], ["Ru", "2h", 0.5, 0.5, 0.2739]], "relaxed_in": "r²SCAN", "starting_structure": "a calculated one from the Alexandria database"}, "ground_state": {"method": "r²SCAN", "program": "dft", "energy_above_hull_meV_per_atom": 102, "magnetic_order": "antiferromagnetic"}, "notes_on_the_results": {"notes": ["At Ru, a coarser mesh of k-points changes the quadrupole coupling by 0.01 mm/s.", "So its gradient, in 10²¹ V/m², isn't given as a value: Vzz = +0.31 along c and η = 0.", "At Ru the calculation gives a contact hyperfine field of size 13.4 T.", "By Löwdin's projections, Ru's d orbitals hold 7.64 electrons, and dxy + dx²−y² − (dxz + dyz)/2 − dz² is −0.03, with z along the axis of Vzz. These counts move charge from anions to cations, so they compare only between sites with like neighbours, and to about 0.03 electron. A positive imbalance makes Vzz more positive, but uneven p orbitals, which aren't counted, often outweigh it."]}, "run_times": {"this_property": ["r²SCAN single point with electric field gradients, 2 runs (8 atoms, spin-polarised): 16 s (1,734 k-points) and 47 s (3,528 k-points) on 16 vCPUs (Intel Xeon).", "r²SCAN single point (8 atoms, 1,944 k-points, spin-polarised): 30 s on 16 vCPUs (Intel Xeon).", "Together these used 25 vCPU-minutes."]}}